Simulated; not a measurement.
{"formula": "Na2WO4", "space_group": "Fd-3m", "property": "an error bar on a formation energy", "method": {"name": "BEEF-vdW's ensemble, starting from the crystal as relaxed in r²SCAN", "program": "VASP 6.6.1", "settings": {"compare": "elements"}, "run_in": "BEEF-vdW", "as_run": ["Energies in BEEF-vdW, by VASP. Each spread is one standard deviation over its ensemble of functionals, with the structures and densities held.", "The crystal was relaxed again in BEEF-vdW, without spin, as its ground state had no moments, and its volume grew by 5.9%."], "by_quantity": ["formation energy: BEEF-vdW, with its ensemble's spread"], "in_general": "The crystal, its elements and competing phases are relaxed in BEEF-vdW, a trained functional with an ensemble of variants (Wellendorff et al., 2012). Of our 124 nonmagnetic compounds, 65% had a measured enthalpy within one spread. BEEF-vdW's formation enthalpies were 0.18 eV per atom too shallow for insulators, 0.12 for carbides, nitrides and borides, and about right for intermetallics. The spread misses errors that all variants share, as in NiO. VASP gives the energies, their parts, forces and stresses, and ASE makes the ensemble's members from the parts. Our own scripts step the structures to their minima, take differences between phases, and work out the members' spread and shares."}, "notes": ["Energies in BEEF-vdW, by VASP. Each spread is one standard deviation over its ensemble of functionals, with the structures and densities held.", "It wasn't set against any competing phase."], "structure": {"origin_choice": 2, "cell": {"a": 9.089}, "sites": [["Na", "16c", 0, 0, 0], ["W", "8b", 0.375, 0.375, 0.375], ["O", "32e", 0.2617, 0.2617, 0.2617]], "relaxed_in": "r²SCAN", "starting_structure": "a measured one from the Crystallography Open Database"}, "values": {"formation_energy_in_BEEF-vdW_in_eV_per_atom": -2.227, "spread_of_the_formation_energy_over_BEEF-vdW's_ensemble_in_eV_per_atom": 0.223}, "notes_on_the_results": {"notes": ["The crystal was relaxed again in BEEF-vdW, without spin, as its ground state had no moments, and its volume grew by 5.9%.", "Formation energy: −2.227 eV per atom, with a spread of 0.223, from bcc Na (space group Im-3m), bcc W (space group Im-3m) and O₂ molecules."], "on_the_method": {"uncertainty_of_the_calculation": {"formation energy": "0.22 eV per atom"}}}, "run_times": {"this_calculation": ["VASP, BEEF-vdW single point, 2 runs (14 atoms): 30 s (3×3×3 k-mesh, light settings) and 72 s (5×5×5 k-mesh) on 16 vCPUs (AMD EPYC).", "The learned potential PET-OMat, finite-difference Hessian to precondition DFT's relaxation (14 atoms): 9 s on 4 vCPUs (AMD EPYC).", "VASP, BEEF-vdW relaxation (14 atoms, 3×3×3 k-mesh, 4 steps): 2.3 min on 16 vCPUs (AMD EPYC).", "VASP, BEEF-vdW single point with its error ensemble, 4 runs: from 9 s (1 atom, 15×15×15 k-mesh) to 4.4 min (2 atoms, 1 k-point, spin-polarised) on 16 vCPUs, summing to 5.8 min.", "Together these used 2.6 vCPU-hours."]}}